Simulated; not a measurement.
{"formula": "CaY2ZrO6", "space_group": "R3", "property": "lattice thermal conductivity", "of": {"temperature_K": 300}, "method": {"name": "the phonons' Boltzmann equation with three-phonon, four-phonon and isotope scattering, and wave-like tunnelling between branches, on forces from r²SCAN", "program": "The DFT code, phono3py 4.13 and FourPhonon 1.3, with our own scripts for the force constants", "known_error": "In our test of r²SCAN near 300 K on 44 crystals that are bonded in three dimensions, it lay typically 13% above single crystals' measured values and 50% above polycrystals', and one in ten was off by a factor of 2."}, "notes": ["The crystal is taken as perfectly ordered, and any mixing of its elements on one kind of site, as in a solid solution, would usually lower the conductivity, and greatly if their masses differ widely.", "The conductivity is a mean over directions, for the perfect lattice as it is at 0 K, whether or not that survives to this temperature.", "The force constants were fitted to the forces in 142 randomly displaced supercells, with Born charges found by perturbation theory with r²SCAN.", "The strongest bonds set the cubic forces' share, which says little of a loosely held atom.", "The carriers' medians are weighted by the heat that each mode carries, and that of the free path needn't be the product of the other two. These medians follow whichever modes still carry the heat, so more scattering can raise them.", "Branches are counted from the lowest at each wavevector.", "The phonons' mesh has 1,089 wavevectors, and a listed mode's share of the heat is that of all its equivalent wavevectors together. The modes nearest Γ also stand for the longer waves that the mesh misses, so their shares, and those of the lowest frequencies, depend on the mesh.", "Tunnelling between branches is in the conductivity, and is left out of the shares of the heat and of the medians.", "An element's sites are numbered in the order in which the structure lists them.", "Wavevectors q are in the reciprocal axes of the conventional cell.", "The remaining notes are on the crystal's structure and ground state.", "The gap in r²SCAN is typically 20 to 30% too narrow, by our tests."], "values": {"conductivity_W_per_m_K": 9.3, "conductivity_by_axis_W_per_m_K": {"a": 9.6, "b": 9.6, "c": 8.7}, "isotopically_pure_conductivity_W_per_m_K": 9.3, "conductivity_in_100_nm_grains_W_per_m_K": 5.0, "conductivity_by_axis_within_one_100_nm_grain_W_per_m_K": {"a": 5.3, "b": 5.3, "c": 4.6}, "frequency_below_which_heat_is_carried_in_100_nm_grains_cm-1": {"50%": 85, "90%": 209}, "percent_of_heat_by_the_lowest_three_branches_in_100_nm_grains": 74, "lattice_thermal_diffusivity_mm2_per_s": 3.9, "isochoric_heat_capacity_MJ_per_m3_K": 2.37, "heat_carriers": {"median_free_path_nm": 88, "median_speed_km_per_s": 3.5, "median_lifetime_ps": 19, "percent_of_heat_capacity_that_carries_half_the_heat": 0.57}, "frequency_below_which_heat_is_carried_cm-1": {"50%": 63, "90%": 157}, "percent_of_heat_by_frequency_cm-1": {"0 to 25": 7, "25 to 50": 32, "50 to 75": 22, "75 to 100": 20, "100 to 125": 6, "125 to 150": 3, "150 to 175": 3, "175 to 200": 2, "200 to 225": 3, "over 225": 4}, "percent_of_heat_by_branch": {"1": 25, "2": 34, "3": 27, "4": 2, "5": 2, "6": 2, "7 to 30": 8}, "modes_that_carry_the_most_heat": [{"branch": 3, "at": "q = (1/11, 0, 0)", "equivalent_wavevectors": 6, "frequency_cm-1": 45, "speed_km_per_s": 7.3, "lifetime_ps": 52, "percent_of_heat": 8.0}, {"branch": 2, "at": "q = (1/11, 0, 0)", "equivalent_wavevectors": 6, "frequency_cm-1": 24, "speed_km_per_s": 3.9, "lifetime_ps": 85, "percent_of_heat": 3.8}, {"branch": 1, "at": "q = (0, 1/11, 1/3)", "equivalent_wavevectors": 6, "frequency_cm-1": 35, "speed_km_per_s": 3.6, "lifetime_ps": 91, "percent_of_heat": 3.5}, {"branch": 2, "at": "q = (1/11, 0, 1/3)", "equivalent_wavevectors": 6, "frequency_cm-1": 36, "speed_km_per_s": 3.6, "lifetime_ps": 82, "percent_of_heat": 3.2}, {"branch": 1, "at": "q = (1/11, 0, 0)", "equivalent_wavevectors": 6, "frequency_cm-1": 22, "speed_km_per_s": 3.5, "lifetime_ps": 90, "percent_of_heat": 3.2}, {"branch": 3, "at": "q = (0, 0, 1/3)", "equivalent_wavevectors": 2, "frequency_cm-1": 45, "speed_km_per_s": 5.9, "lifetime_ps": 63, "percent_of_heat": 3.0}, {"branch": 3, "at": "q = (1/11, 0, 1/3)", "equivalent_wavevectors": 6, "frequency_cm-1": 64, "speed_km_per_s": 6.5, "lifetime_ps": 23, "percent_of_heat": 2.9}, {"branch": 2, "at": "q = (0, 1/11, 1/3)", "equivalent_wavevectors": 6, "frequency_cm-1": 38, "speed_km_per_s": 3.9, "lifetime_ps": 62, "percent_of_heat": 2.8}], "heat_capacity_weighted_anharmonic_linewidth_percent_of_frequency": 1.8, "cubic_forces_at_classical_thermal_displacements_percent_of_harmonic": 15, "four_phonon_percent_of_heat_carrying_phonons_scattering": 3, "tunnelling_percent_of_conductivity": 3}, "structure": {"cell": {"a": 5.707, "c": 14.949}, "sites": [["Ca", "3a", 0, 0, 0], ["Y", "3a", 0, 0, 0.2188], ["Y", "3a", 0, 0, 0.7207], ["Zr", "3a", 0, 0, 0.5086], ["O", "9b", 0.01, 0.3697, 0.7807], ["O", "9b", 0.0586, 0.6748, 0.2741]], "relaxed_in": "r²SCAN", "starting_structure": "a calculated one from the Alexandria database"}, "ground_state": {"method": "r²SCAN", "program": "dft", "energy_above_hull_meV_per_atom": 43, "magnetic_order": "none"}, "notes_on_the_results": {"notes": ["The conductivity would be 3% higher without four-phonon scattering, and unchanged in the relaxation-time approximation.", "Our own correction for the longest sound waves, which phono3py's mesh samples poorly, gives 14% of the conductivity.", "The grains' walls are taken to scatter every phonon. The conductivity in grains includes 0.31 W/(m K) of tunnelling, which was calculated again with the walls' scattering added to the modes' widths. The values by axis within one grain include tunnelling.", "Tunnelling isn't calculated again for the mean values without four-phonon scattering and with one isotope of each element, but is held at 0.31 W/(m K).", "By the fitted force constants, the lowest optical mode at Γ is 153 cm⁻¹, moving the atoms mostly along c, with 66% of its kinetic energy on Y (50% on Y1 and 16% on Y2), 21% on Zr and 11% on Ca; and the lowest mode of the waves that double the cell, at q = (1/2, 0, 1/2), is 89 cm⁻¹, with 40% of its kinetic energy on Y (27% on Y2 and 13% on Y1), 28% on O (17% on O2 and 10% on O1) and 26% on Zr. A mode can be low because its atoms are heavy, so these shares needn't show which atom is held most loosely.", "A separate calculation of its harmonic spectrum, by frozen waves, found no imaginary mode at its own wavevectors."]}, "run_times": {"this_property": ["Drawing of randomly displaced supercells: 2 s on 4 vCPUs (AMD EPYC).", "r²SCAN single point, 132 runs: from 8 s (30 atoms, 6 k-points) to 23 s (40 atoms, 12 k-points) on 4 vCPUs (AMD EPYC), summing to 33 min.", "r²SCAN single point, 14 runs (50 atoms): from 7 s (2×2×2 k-mesh) to 10 s (9 k-points) on 16 vCPUs (AMD EPYC), summing to 1.9 min.", "r²SCAN DFPT permittivity and Born charges with their ground state (10 atoms, 4×4×4 k-mesh, further k-points of its own for the field's response): 9 s on 16 vCPUs (AMD EPYC).", "phono3py and FourPhonon, phonon Boltzmann transport with three-phonon scattering and randomly sampled four-phonon processes, after a fit of force constants to given forces (10 atoms, 1,089 three-phonon q-points): 4.1 min on 16 vCPUs (AMD EPYC).", "Together these used 3.9 vCPU-hours."]}}